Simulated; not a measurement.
{"formula": "PbIn2S4", "space_group": "Pnma", "property": "lattice thermal conductivity", "of": {"temperature_K": 300}, "method": {"name": "the phonons' Boltzmann equation with three-phonon, four-phonon and isotope scattering, and wave-like tunnelling between branches, on forces from r²SCAN", "program": "The DFT code, phono3py 4.13 and FourPhonon 1.3, with our own scripts for the force constants", "known_error": "In our test of r²SCAN near 300 K on 7 crystals with such strongly damped phonons, it was typically a factor of 1.4 from the measured value, and mostly too low."}, "notes": ["The conductivity is a mean over directions, for the perfect lattice as it is at 0 K, whether or not that survives to this temperature.", "The force constants were fitted to the forces in 50 randomly displaced supercells, with Born charges found by perturbation theory with r²SCAN.", "The strongest bonds set the cubic forces' share, which says little of a loosely held atom.", "The carriers' medians are weighted by the heat that each mode carries, and that of the free path needn't be the product of the other two. These medians follow whichever modes still carry the heat, so more scattering can raise them.", "Branches are counted from the lowest at each wavevector.", "The phonons' mesh has 195 wavevectors, and a listed mode's share of the heat is that of all its equivalent wavevectors together. The modes nearest Γ also stand for the longer waves that the mesh misses, so their shares, and those of the lowest frequencies, depend on the mesh. The four-phonon rates are sampled at random, so the lifetime and share of a mode that is scattered mostly that way can be far off.", "Tunnelling between branches is in the conductivity, and is left out of the shares of the heat and of the medians.", "Wavevectors q are in the reciprocal axes of the conventional cell.", "The vibrations are calculated without spin–orbit coupling, which can shift them with such heavy atoms.", "The remaining notes are on the crystal's structure and ground state.", "With spin–orbit coupling a gap in r²SCAN is usually too narrow, so it needn't be nearer the real one than the gap without."], "caution": "Some of these results are doubtful; see the notes after them.", "values": {"conductivity_W_per_m_K": 0.79, "conductivity_by_axis_W_per_m_K": {"a": 0.59, "b": 1.1, "c": 0.64}, "isotopically_pure_conductivity_W_per_m_K": 0.8, "conductivity_in_100_nm_grains_W_per_m_K": 0.73, "conductivity_by_axis_within_one_100_nm_grain_W_per_m_K": {"a": 0.51, "b": 1.1, "c": 0.59}, "frequency_below_which_heat_is_carried_in_100_nm_grains_cm-1": {"50%": 50, "90%": 163}, "percent_of_heat_by_the_lowest_three_branches_in_100_nm_grains": 34, "lattice_thermal_diffusivity_mm2_per_s": 0.46, "isochoric_heat_capacity_MJ_per_m3_K": 1.72, "heat_carriers": {"median_free_path_nm": 3.9, "median_speed_km_per_s": 1.5, "median_lifetime_ps": 3.1, "percent_of_heat_capacity_that_carries_half_the_heat": 1.8}, "frequency_below_which_heat_is_carried_cm-1": {"50%": 41, "90%": 146}, "percent_of_heat_by_frequency_cm-1": {"0 to 25": 32, "25 to 50": 23, "50 to 75": 16, "75 to 100": 11, "100 to 125": 4, "125 to 150": 4, "150 to 175": 2, "175 to 200": 1, "200 to 225": 2, "225 to 250": 2, "over 250": 3}, "percent_of_heat_by_branch": {"1": 15, "2": 19, "3": 6, "4": 1, "5": 2, "6": 3, "7 to 84": 53}, "modes_that_carry_the_most_heat": [{"branch": 2, "at": "q = (1/5, 0, 0)", "equivalent_wavevectors": 2, "frequency_cm-1": 11, "speed_km_per_s": 2.0, "lifetime_ps": 48, "percent_of_heat": 3.5}, {"branch": 3, "at": "q = (1/5, 0, 0)", "equivalent_wavevectors": 2, "frequency_cm-1": 19, "speed_km_per_s": 3.2, "lifetime_ps": 15, "percent_of_heat": 2.7}, {"branch": 2, "at": "q = (1/5, 1/13, 1/3)", "equivalent_wavevectors": 8, "frequency_cm-1": 25, "speed_km_per_s": 1.8, "lifetime_ps": 11, "percent_of_heat": 2.6}, {"branch": 2, "at": "q = (0, 1/13, 1/3)", "equivalent_wavevectors": 4, "frequency_cm-1": 22, "speed_km_per_s": 1.9, "lifetime_ps": 15, "percent_of_heat": 2.5}, {"branch": 1, "at": "q = (1/5, 1/13, 0)", "equivalent_wavevectors": 4, "frequency_cm-1": 18, "speed_km_per_s": 1.9, "lifetime_ps": 18, "percent_of_heat": 2.5}, {"branch": 2, "at": "q = (0, 0, 1/3)", "equivalent_wavevectors": 2, "frequency_cm-1": 18, "speed_km_per_s": 1.9, "lifetime_ps": 20, "percent_of_heat": 2.3}, {"branch": 2, "at": "q = (1/5, 1/13, 0)", "equivalent_wavevectors": 4, "frequency_cm-1": 19, "speed_km_per_s": 2.0, "lifetime_ps": 15, "percent_of_heat": 2.3}, {"branch": 2, "at": "q = (0, 1/13, 0)", "equivalent_wavevectors": 2, "frequency_cm-1": 15, "speed_km_per_s": 2.2, "lifetime_ps": 19, "percent_of_heat": 2.2}], "heat_capacity_weighted_anharmonic_linewidth_percent_of_frequency": 5.8, "cubic_forces_at_classical_thermal_displacements_percent_of_harmonic": 19, "four_phonon_percent_of_heat_carrying_phonons_scattering": 17, "tunnelling_percent_of_conductivity": 35}, "structure": {"cell": {"a": 11.902, "b": 3.867, "c": 13.746}, "sites": [["Pb", "4c", 0.2541, 0.25, 0.1621], ["In", "4c", 0.0689, 0.25, 0.3872], ["In", "4c", 0.0802, 0.25, 0.9018], ["S", "4c", 0.0882, 0.25, 0.5724], ["S", "4c", 0.2946, 0.25, 0.8363], ["S", "4c", 0.3768, 0.25, 0.528], ["S", "4c", 0.4629, 0.25, 0.2807]], "relaxed_in": "r²SCAN", "starting_structure": "a measured one from the Crystallography Open Database"}, "ground_state": {"method": "r²SCAN", "program": "dft", "energy_above_hull_meV_per_atom": 0, "magnetic_order": "none"}, "notes_on_the_results": {"notes": ["The conductivity would be 18% higher without four-phonon scattering, and 1% lower in the relaxation-time approximation.", "Our own correction for the longest sound waves, which phono3py's mesh samples poorly, gives 8% of the conductivity.", "The grains' walls are taken to scatter every phonon. The conductivity in grains includes 0.28 W/(m K) of tunnelling, which was calculated again with the walls' scattering added to the modes' widths. The values by axis within one grain include tunnelling.", "Tunnelling isn't calculated again for the mean values without four-phonon scattering and with one isotope of each element, but is held at 0.28 W/(m K).", "By the fitted force constants, the lowest optical mode at Γ is 25 cm⁻¹, moving the atoms mostly along b, with 97% of its kinetic energy on Pb; and the lowest mode of the waves that double the cell, at q = (0, 0, 1/2), is 22 cm⁻¹, moving the atoms mostly along b, with 81% of its kinetic energy on Pb and 13% on In. Under 40 cm⁻¹ the fit can be off by tens of cm⁻¹, and can hide a weak instability. A mode can be low because its atoms are heavy, so these shares needn't show which atom is held most loosely.", "At 300 K its phonons are strongly damped. Heat then also shifts their frequencies, which is left out, and can change the value by a third or more.", "A separate calculation of its harmonic spectrum, by frozen waves, found no imaginary mode at its own wavevectors.", "The remaining notes are on the crystal's structure and ground state.", "The crystal's relaxation moved far from the starting structure.", "Learned potentials relaxed some other structures of this formula and put them higher, and DFT didn't calculate them, so one may still be lower.", "Spin–orbit coupling narrows the gap in r²SCAN little, if at all. In our tests on such compounds of Pb, Bi or Po, that gap was typically 20 to 30% narrower than HSE06's, which may itself be too wide."]}, "run_times": {"this_property": ["Drawing of randomly displaced supercells: 2 s on 4 vCPUs (Intel Xeon).", "r²SCAN single point, 54 runs: from 15 s (84 atoms, 5 k-points) to 1.9 min (140 atoms, 2×2×2 k-mesh) on 16 vCPUs (Intel Xeon), summing to 37 min.", "r²SCAN DFPT permittivity and Born charges with their ground state (28 atoms, 24 k-points, further k-points of its own for the field's response): 4.1 min on 16 vCPUs (Intel Xeon).", "phono3py and FourPhonon, phonon Boltzmann transport with three-phonon scattering and randomly sampled four-phonon processes, after a fit of force constants to given forces (28 atoms, 195 three-phonon q-points): 9.2 min on 16 vCPUs (Intel Xeon).", "Together these used 14 vCPU-hours."]}}